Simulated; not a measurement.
{"formula": "RbSrRu2O8", "space_group": "C2/m", "property": "orbital make-up of the electronic states", "method": {"name": "r²SCAN, with Löwdin's projections of the states", "program": "our DFT code", "known_error": "In our tests on 61 crystals, our DFT code and VASP agreed within 0.05 eV on a centre and 1 point on a share nine times in ten, but another choice of orbitals often changes a share by 10 to 60% of itself, and typically moves a centre by 0.1 eV, or by 0.3 for an early metal's d and 0.7 for a metal's p."}, "notes": ["Our DFT code projects the states on free atoms' orbitals, made orthogonal by Löwdin's method, and our own script averages over energy, so counts and shares are approximate.", "A shell's centre is the mean energy of the middle 80% of its filled states, over all its element's atoms, and its marks are the means around their 10% and 90% points. Its count includes its share of the bonds, so a formally empty shell has one too.", "What a shell has below the lowest energy that is counted, as in the 2s bands of N, O and F, is left out, so its count can be short.", "Energies are from the Fermi level, and states are counted down to −12 eV, or −17 for Rb 4p. A shell may have gaps between its marks, so its centre is a mean and needn't be a level. Weight in a distant band can pull a mark far out, and the centre too.", "Densities of states are of both spins, and are converged to about 5%, except beside narrow peaks and in dips. Those at the Fermi level are averaged over about 0.1 eV, so beside a steep edge they take in its tail.", "The empty d shell of Rb isn't projected on, though those of Ca, Sr and Ba are. So the other atoms' figures take in part of that weight, and can read up to about a fifth higher than they would beside one of those three.", "The rest of the states lies in shells that aren't named, such as most elements' outer s, or in no orbital, as between the atoms. Most metals' empty p shells aren't projected on, so their neighbours' counts and shares take in part of that weight.", "The empty d shell of Sr is projected on for the shares, and not for the counts.", "The d shell of Sr is wide enough to take in part of the neighbours' states, so its weight at the Fermi level can be too high.", "These states are calculated without spin–orbit coupling, which would split Rb 4p.", "The remaining notes are on the crystal's structure and ground state.", "Without a U, r²SCAN can turn an insulating oxide or halide with moments into a metal.", "r²SCAN can give a metal moments that are too large, or that the real one lacks, and can choose the wrong order."], "caution": "The crystal's structure or ground state is in some doubt; see the notes after the results.", "values": {"filled_shells": {"Rb 4p": {"electrons_per_atom": 6.0, "centre_eV": -10.16, "lower_mark_eV": -10.2, "upper_mark_eV": -10.0}, "Ru 4d": {"electrons_per_atom": 5.3, "centre_eV": -6.5, "lower_mark_eV": -7.1, "upper_mark_eV": -2.6}, "O 2p": {"electrons_per_atom": 4.8, "centre_eV": -4.08, "lower_mark_eV": -6.8, "upper_mark_eV": -2.2}}, "states_at_the_fermi_level_per_eV_per_atom": 0.44, "mean_states_per_eV_per_atom_in_ranges_from_the_fermi_level": {"−1.5 to 0 eV": 0.17, "−0.3 to 0 eV": 0.55, "0 to 0.3 eV": 0.28, "0 to 1.5 eV": 0.28}, "shares_at_the_fermi_level_percent": {"O 2p": 57, "Ru 4d": 38, "Sr 4d": 2, "the rest": 3}, "states_at_the_fermi_level_per_eV_per_atom_of_its_element": {"Sr 4d": 0.083, "Ru 4d": 1.0, "O 2p": 0.37}}, "structure": {"cell": {"a": 8.408, "b": 6.072, "c": 8.827, "beta": 94.67}, "sites": [["Rb", "2a", 0, 0, 0], ["Sr", "2c", 0, 0, 0.5], ["Ru", "4i", 0.417, 0, 0.7301], ["O", "4i", 0.2963, 0, 0.5586], ["O", "4i", 0.324, 0, 0.897], ["O", "8j", -0.0303, 0.258, 0.2755]], "relaxed_in": "r²SCAN", "starting_structure": "a calculated one from the Alexandria database"}, "ground_state": {"method": "r²SCAN", "program": "our DFT code", "energy_above_hull_meV_per_atom": 69, "magnetic_order": "ferromagnetic", "kind_of_order_is_decided_in_this_method": false}, "notes_on_the_results": {"notes": ["Within 1.5 eV of the Fermi level the density of states, per eV and atom and averaged over about 0.1 eV, is highest (0.97) at +1.05 eV. It stays above half of that from +0.88 to +1.18 eV. Unaveraged, it is under 0.002, as in a gap or a very light band, from about −2.28 to −0.53 eV.", "The remaining notes are on the crystal's structure and ground state.", "The crystal's relaxation moved far from the starting structure.", "The magnetic order is undecided, since the lowest states are too close to rank with confidence.", "The ground state's Fermi level lies about 0.2 eV below a gap of about 0.5 eV, with 1 hole between them for every 12 atoms.", "The ground state leaves out spin–orbit coupling, which is strong on Ru, and can change or remove the moments, and with them the order and any gap."]}, "run_times": {"this_property": ["Our DFT code, r²SCAN single point with density of states, 2 runs (12 atoms, 196 k-points, 1,568-point k-mesh for the density of states, spin-polarised): 64 s to 1.8 min each on 16 vCPUs (Intel Xeon).", "Of these, the runs added for the analysis of the shells (methods run: r²SCAN) used 29 vCPU-minutes.", "Of these, the runs added for the analysis of the Fermi level (methods run: r²SCAN) used 17 vCPU-minutes.", "A calculation may also rest on runs that weren't added for it."]}}